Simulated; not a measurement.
{"formula": "Ba3Si4P6", "space_group": "P2_1/m", "property": "point defect", "of": {"defect": "interstitial H"}, "method": {"name": "HSE06 supercell at one k-point, with the atoms held where r²SCAN left them after a search in PBEsol, and corrected for its size", "program": "VASP 6.6.1, with our DFT code for the band gap and the permittivities, and pydefect 0.10.1 for the correction", "known_error": "Hydrogen's levels were 0.09 eV from measured ones on average in eight semiconductors."}, "notes": ["Charges from +1 to −1 were calculated, in a supercell of 52 atoms whose images lie 10.5 Å apart. There, at one mean-value k-point, away from Γ, VASP relaxed 13 defect structures with PBEsol, and then, with r²SCAN, the best at each charge that the defect held. A relaxation stops, often at its first step in the second functional, once it is predicted to gain under 4 meV more in the first or 8 meV in the second, and that gain is counted. One that runs out of steps may have up to 50 meV left. The size correction (after Kumagai and Oba) uses a static permittivity of 15 to 92 by axis.", "Only its likeliest places were calculated, so a lower one may have been missed. Only the nearest neighbours are listed, so longer bonds may be left out.", "A shallow level's depth isn't the hybrid's own, since the model takes its mass and permittivity from the study in r²SCAN."], "caution": "Some of these results are doubtful; see the notes after them.", "values": {"host_band_gap_eV": 1.08, "stable_charges": [1, 0], "transition_levels": [{"charges": "+1/0", "above_valence_band_eV": 1.08, "below_conduction_band_eV": 0.0, "kind": "shallow donor"}]}, "structure": {"cell": {"a": 7.548, "b": 7.334, "c": 11.597, "beta": 99.36}, "sites": [["Ba", "2e", 0.0016, 0.25, 0.0062], ["Ba", "2e", 0.4124, 0.25, 0.6481], ["Ba", "2e", 0.9083, 0.25, 0.6371], ["Si", "2e", 0.3228, 0.25, 0.2974], ["Si", "2e", 0.8261, 0.25, 0.2974], ["Si", "4f", 0.4773, 0.5785, 0.9097], ["P", "2e", 0.1036, 0.25, 0.413], ["P", "2e", 0.6031, 0.25, 0.4133], ["P", "4f", 0.2024, 0.5022, 0.8178], ["P", "4f", 0.2936, 0.0023, 0.1822]], "relaxed_in": "r²SCAN", "starting_structure": "a measured one from the Crystallography Open Database"}, "ground_state": {"method": "r²SCAN", "program": "our DFT code", "energy_above_hull_meV_per_atom": 0, "magnetic_order": "none"}, "notes_on_the_results": {"notes": ["VASP then ran HSE06 on three of the defect's structures and on the perfect cell, with the atoms held. Those are the states that were stable in r²SCAN or might become so, and the hybrid hasn't tested any other charge. The valence-band top is the perfect cell's highest level, moved by r²SCAN's step from its k-point to the true top, and the gap of 1.1 eV is HSE06's by our DFT code.", "As the Fermi level rises through the gap, the defect's charge goes from +1 to 0. (+1/0) is shallow: no deeper state of its electron was found, and a hydrogen-like model with a calculated band mass of 0.42 free-electron masses binds it by under 0.01 eV. No negative state was found to be stable in the gap (though the crossing (+1/−1) lies only 0.06 eV inside the conduction band).", "Counting from the valence-band top, the study from r²SCAN's energies, in the same gap, has (+1/0) shallow, under 0.01 eV from the conduction-band bottom by a hydrogen-like model.", "At a charge of +1, it has 1 P at 1.44 Å.", "In HSE06 some of the charge is in a band at a charge of 0, so that state is left out.", "These further numbers aren't settled. A state at a charge of 0 isn't counted, since some of the charge is in a band. If it is counted, then by HSE06's own states, at +1, 0 and −1, (+1/0) lies 0.20 eV below the conduction-band bottom. The energy of so spread an electron depends on the cell. At its one k-point, the perfect crystal's lowest empty level lies 0.16 eV above the conduction-band bottom, and the electron gains up to 0.10 eV by exchange with itself.", "The remaining notes are on the crystal's structure and ground state.", "At its size, the gap in r²SCAN is typically 20 to 40% too narrow, by our tests, and can be under half the real one."]}, "run_times": {"this_property": ["Our DFT code, r²SCAN single point (26 atoms, 18 k-points): 10 s on 4 vCPUs (Intel Xeon 6975P-C).", "Our DFT code, HSE06 single point with band energies (26 atoms, 24 k-points, bands at 1 k-point): 2.7 min on 32 vCPUs (Intel Xeon).", "Our DFT code, r²SCAN single point with band energies (26 atoms, 32 k-points, bands at 4 k-points): 23 s on 4 vCPUs (Intel Xeon Platinum 8488C).", "Our DFT code, r²SCAN DFPT Γ-point phonons, permittivity and Born charges with their ground state (26 atoms, 60 k-points, further k-points of its own for the field's response): 5.7 min on 16 vCPUs (AMD EPYC).", "Our DFT code, r²SCAN DFPT Γ-point phonons with their ground state (26 atoms, 224 k-points): 13 s on one H100 GPU.", "pydefect, finite-size charge corrections, 15 runs: 2 to 4 s each on 4 vCPUs (AMD EPYC), summing to 35 s.", "Its runs, timed or not, include those on the perfect crystal, and the semilocal search for the defect's structures."]}}